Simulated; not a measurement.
{"formula": "Sr2YReO6", "space_group": "P2_1/c", "property": "Bader charges", "method": {"name": "r²SCAN, with Bader's analysis of the density", "program": "our DFT code", "known_error": "In our tests on over 100 crystals, our DFT code's and VASP's mean charges of an element differed by 0.01 e in the median, and by about 0.3 e at most, in perchlorates, where our DFT code's match a calculation with all the electrons."}, "notes": ["A Bader charge is not an oxidation state: in a salt it's usually smaller, and in an alloy it also counts how the atoms share the space.", "Our own script averages the atoms' charges, and gives any maximum of the density on a bond between two like atoms of a non-metal or metalloid to those atoms.", "The values leave out spin–orbit coupling.", "The remaining notes are on the crystal's structure and ground state.", "The magnetic orders were compared without spin–orbit coupling, which is strong on Re, and can change which is lowest.", "r²SCAN can choose the wrong magnetic order, or give one to a crystal that really has none."], "caution": "The crystal's structure or ground state is in some doubt; see the notes after the results.", "structure": {"cell": {"a": 5.817, "b": 5.843, "c": 10, "beta": 125.44}, "sites": [["Sr", "4e", 0.2603, 0.0323, 0.75], ["Y", "2a", 0, 0, 0], ["Re", "2d", 0.5, 0, 0.5], ["O", "4e", 0.1923, 0.0162, 0.2682], ["O", "4e", 0.2719, 0.7074, 0.0416], ["O", "4e", 0.3418, 0.2361, 0.041]], "relaxed_in": "r²SCAN", "starting_structure": "a calculated one from the Alexandria database"}, "values": {"mean_charges_e": {"Sr": 1.62, "Y": 2.18, "Re": 2.57, "O": -1.33}, "mean_basin_volumes_Å3": {"Sr": 16.6, "Y": 11.9, "Re": 10.2, "O": 13.9}}, "ground_state": {"method": "r²SCAN", "program": "our DFT code", "energy_above_hull_meV_per_atom": 19, "magnetic_order": "antiferromagnetic"}, "notes_on_the_results": {"notes": ["The remaining notes are on the crystal's structure and ground state.", "The ground state's band edges weren't searched for again with spin–orbit coupling, so its gap with that may be too wide.", "Without a U, the gap in r²SCAN of a compound with moments on an open d shell can be several times too narrow."]}, "run_times": {"this_property": ["Our DFT code, r²SCAN single point with Bader charges (40 atoms, 96 k-points, spin-polarised): 1.8 min on 16 vCPUs (Intel Xeon)."]}}